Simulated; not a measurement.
{"material": "amorphous SiO₂/largely crystalline HfO₂ with an oxide layer of 75% Tc and 25% Ba", "family": "dipole layers between amorphous silica and largely crystalline hafnia", "design": {"dopant": "Tc", "codopant": "Ba", "share": 25}, "added_cations_1e14_per_cm2": {"Ba": 1.81, "Tc": 5.44}, "method": "Learned potentials made this structure. NEP89 quenched the two films, and PET-MAD relaxed them, and then, with every mass set to 25 u, melted the middle of the stack at 5000 K, held it at 3200 K for 4.5 ps, cooled it to 1400 K in 9 ps and then to 100 K, and relaxed it. r²SCAN at 500 eV (PAW, Γ point, dipole correction) then relaxed it for up to 12 steps, towards 0.12 eV/Å. Atoms tagged 0 stayed where the potentials put them, and those tagged 2 moved as one body. The undoped stacks' and crystalline oxides' values were calculated beforehand in the DFT code, with the same PAW files. A threshold shift is the vacuum step of a blank, which is the same stack with a layer of HfO₂, less this stack's. In trials with Tc alone, no chain of bonds joined the silica to the hafnia in 8 of 11 cells. The shift of such a cell is that of two separate faces with the oxide between them, and not of a bonded gate stack.", "check_against_measurements": "This method missed its check: for six elements, differences between mean shifts were 0.32 V off, where 0.25 was allowed and predicting no change gives 0.44. That supports a large change's direction, and not its size. The other quantities are unchecked. No measured shift was compared for Ba. No measured shift was compared for Tc.", "limits": "There is no silicon channel, gate metal or fixed charge, and the layer was put at the interface by hand. The potentials have no explicit long-range electrostatics. PET-MAD's energies favour large dipoles more than r²SCAN's do, so it probably exaggerates differences between layers. The slab's free faces can set its gap. The melt's height is fixed by an assumed volume for each oxide, which the added thickness mostly repeats.", "note": "This is one small glass. Its step scatters from glass to glass by 0.6 to 1.2 V, depending on the layer, so only the mean of many is a prediction. A state's shares are as the DFT code divides it among the atoms, and another division would give other shares.", "zero_of_the_shifts": "The blank only adds HfO₂ to HfO₂, which should shift nothing, yet its vacuum step lies 0.26 ± 0.05 V from that of the stack with no layer, for an unknown cause. So the zero of these shifts is unsure by about that much, and those from the blank were mostly more negative than the measured ones.", "left_out_of_the_mean_because": "the gap was under 0.2 eV", "r2SCAN": {"vacuum_step_hafnia_less_silica_eV": 0.45, "slab_gap_eV": 0.034, "highest_filled_state_shares": {"Si": 0.01, "O": 0.54, "Hf": 0.0, "Ba": 0.01, "Tc": 0.44}, "lowest_empty_state_shares": {"Si": 0.02, "O": 0.45, "Hf": 0.0, "Ba": 0.0, "Tc": 0.53}, "threshold_shift_V": -1.691, "largest_force_left_eV_per_angstrom": 0.792, "dopants": {"Ba": {"effective_coordination_number": 5.4, "oxygen_bond_angstrom": 2.703, "share_of_its_oxygens_on_Si": 0.31, "share_of_its_oxygens_on_Hf": 0.23}, "Tc": {"effective_coordination_number": 4.2, "oxygen_bond_angstrom": 1.762, "share_of_its_oxygens_on_Si": 0.26, "share_of_its_oxygens_on_Hf": 0.3}}, "Si_O_Si_bridges": 43, "oxygens_on_one_Si": 10, "O_O_bonds": 1}, "structure_from_the_learned_potentials": {"cell_angstrom": [10.5, 10.5, 32.0], "elements": "Si Si O O O O Si Si O Si Si Si O O Si O O O O O Si Si Si O Si Si O O Si Si O Si O O O O O Si Si O O O O O O O O O O O Si O Si O O O Si O O O Si O O O O O O O O Si Si O O O O O Hf Hf Hf O O O Hf O O O O O Hf O Hf O Hf O O O O Hf O O Hf O Hf Hf Hf O O Hf Hf O Hf O O O O O Hf O O O O O Hf Hf Hf O Hf O Hf O O O O O O Hf O O O O O Hf O Hf Ba O Tc O O Tc O O O O O O O O Tc O Tc O O Ba O O O Tc O O Tc O O O O", "tags": "1110111010001000001010101001111100010000111001100100101001011110011001011121111112121222212121211222122211121122221211122121211222111122222211211111111111111111111111111111111", "positions_angstrom": [[1.315, 3.534, 12.522], [7.966, 1.142, 9.337], [1.968, 5.712, 9.747], [2.651, 1.291, 7.421], [10.469, 10.276, 12.855], [5.805, 3.533, 11.963], [3.269, 7.747, 12.298], [8.625, 1.405, 6.311], [7.307, 8.024, 12.857], [2.862, 2.906, 7.351], [1.826, 6.92, 8.704], [10.411, 3.842, 6.262], [3.304, 7.838, 13.934], [6.499, 3.457, 7.585], [7.624, 4.631, 7.629], [4.256, 3.054, 6.43], [7.015, 5.874, 6.805], [8.949, 10.359, 5.889], [4.996, 2.808, 14.246], [7.37, 8.236, 5.763], [7.193, 2.664, 11.624], [3.783, 0.12, 7.458], [2.637, 4.301, 10.172], [3.461, 9.398, 6.427], [6.46, 7.313, 11.653], [7.291, 8.768, 8.969], [8.755, 1.414, 7.954], [8.12, 8.509, 15.208], [8.391, 7.447, 13.948], [8.331, 5.144, 10.74], [8.445, 3.732, 11.536], [4.238, 6.99, 15.028], [2.096, 7.242, 5.558], [6.136, 8.044, 8.079], [7.091, 1.838, 5.825], [4.664, 9.123, 18.504], [9.135, 4.276, 7.174], [0.604, 6.722, 6.045], [6.324, 7.329, 6.616], [3.176, 3.6, 8.81], [0.275, 2.406, 13.1], [7.324, 1.471, 12.625], [7.044, 2.246, 10.034], [7.843, 4.937, 9.192], [9.776, 2.42, 5.679], [7.07, 8.108, 10.395], [1.67, 8.349, 9.436], [1.421, 3.504, 6.844], [3.222, 7.095, 7.881], [7.078, 5.844, 11.516], [3.409, 7.758, 6.403], [8.639, 8.682, 8.01], [7.046, 7.332, 15.857], [4.869, 7.239, 5.894], [3.231, 9.143, 11.449], [10.0, 7.893, 5.78], [8.78, 8.806, 6.362], [1.501, 0.199, 10.361], [7.026, 10.352, 9.217], [3.659, 4.606, 11.391], [0.283, 6.356, 12.267], [3.68, 6.942, 16.508], [1.471, 3.387, 10.912], [5.224, 0.85, 7.234], [3.758, 9.966, 8.919], [9.878, 7.228, 13.34], [5.188, 4.902, 18.38], [0.204, 5.249, 5.425], [0.657, 6.54, 7.663], [2.623, 9.532, 9.994], [5.748, 2.313, 6.713], [9.213, 0.951, 10.436], [0.823, 3.909, 20.955], [6.372, 2.58, 22.943], [7.914, 2.411, 26.57], [8.908, 5.891, 22.688], [4.904, 6.997, 18.684], [4.722, 4.217, 22.386], [5.018, 7.63, 22.364], [6.028, 9.408, 22.91], [3.268, 0.72, 20.857], [2.664, 5.916, 26.564], [9.987, 7.67, 22.472], [10.356, 2.414, 26.513], [8.945, 7.284, 20.594], [7.916, 5.91, 26.565], [2.658, 9.415, 26.567], [10.31, 7.667, 24.556], [9.061, 7.663, 26.143], [0.907, 5.893, 19.276], [6.474, 9.411, 25.042], [7.082, 2.672, 19.016], [9.062, 0.66, 26.145], [0.952, 5.76, 22.838], [7.587, 4.158, 24.753], [1.743, 7.119, 12.026], [0.981, 9.545, 22.883], [3.808, 0.662, 26.143], [5.06, 0.661, 24.558], [7.589, 0.659, 24.757], [2.18, 2.379, 21.394], [5.061, 7.66, 24.556], [3.808, 7.664, 26.14], [3.81, 4.163, 26.144], [9.927, 0.552, 22.473], [8.951, 9.361, 22.443], [9.853, 8.77, 10.704], [1.225, 5.916, 25.037], [10.441, 7.556, 19.224], [6.282, 5.941, 22.861], [6.474, 5.91, 25.042], [7.588, 7.662, 24.755], [5.06, 4.161, 24.56], [10.312, 0.662, 24.557], [3.768, 2.357, 22.743], [10.357, 5.915, 26.51], [2.038, 5.703, 20.906], [0.136, 3.249, 15.805], [0.926, 2.404, 22.989], [2.338, 7.666, 24.748], [2.339, 0.665, 24.751], [0.734, 0.777, 20.943], [6.473, 2.408, 25.043], [7.547, 5.844, 21.164], [1.222, 9.416, 25.037], [8.477, 1.195, 20.771], [4.744, 0.482, 22.335], [10.352, 9.416, 26.512], [1.225, 2.414, 25.039], [2.663, 2.415, 26.568], [5.953, 7.118, 20.496], [1.014, 7.69, 21.153], [6.175, 4.094, 20.964], [3.726, 6.038, 22.395], [5.099, 9.411, 26.51], [9.061, 4.159, 26.14], [5.105, 2.411, 26.516], [5.107, 5.915, 26.516], [7.91, 9.411, 26.575], [2.339, 4.164, 24.753], [6.002, 1.271, 20.977], [10.08, 4.131, 22.493], [10.311, 4.16, 24.554], [1.94, 9.602, 20.928], [1.455, 8.723, 16.403], [3.953, 10.119, 15.975], [6.807, 4.19, 18.269], [5.676, 7.735, 15.0], [9.617, 8.543, 17.558], [10.495, 1.888, 14.854], [6.632, 7.155, 17.353], [3.691, 9.094, 21.957], [4.393, 5.512, 14.155], [8.532, 3.962, 21.054], [4.824, 7.263, 11.865], [1.378, 9.06, 19.07], [3.582, 1.249, 18.162], [10.088, 7.187, 17.202], [10.382, 10.285, 11.171], [8.955, 1.23, 15.094], [4.591, 0.079, 17.511], [1.156, 0.764, 15.384], [7.172, 3.995, 16.644], [6.506, 0.141, 14.469], [2.707, 3.197, 13.317], [8.796, 2.347, 22.819], [7.882, 5.326, 18.992], [7.423, 2.431, 21.405], [6.13, 0.72, 17.142], [3.314, 4.024, 20.884], [4.45, 3.973, 13.135], [3.353, 6.806, 19.741], [7.765, 6.206, 14.831], [9.748, 5.975, 11.026], [0.719, 4.964, 12.966]]}, "structure_after_r2SCAN": {"cell_angstrom": [10.5, 10.5, 32.0], "elements": "Si Si O O O O Si Si O Si Si Si O O Si O O O O O Si Si Si O Si Si O O Si Si O Si O O O O O Si Si O O O O O O O O O O O Si O Si O O O Si O O O Si O O O O O O O O Si Si O O O O O Hf Hf Hf O O O Hf O O O O O Hf O Hf O Hf O O O O Hf O O Hf O Hf Hf Hf O O Hf Hf O Hf O O O O O Hf O O O O O Hf Hf Hf O Hf O Hf O O O O O O Hf O O O O O Hf O Hf Ba O Tc O O Tc O O O O O O O O Tc O Tc O O Ba O O O Tc O O Tc O O O O", "tags": "1110111010001000001010101001111100010000111001100100101001011110011001011121111112121222212121211222122211121122221211122121211222111122222211211111111111111111111111111111111", "positions_angstrom": [[1.233, 3.485, 12.505], [8.076, 1.078, 9.38], [2.043, 5.718, 9.743], [2.651, 1.291, 7.421], [10.781, 10.182, 13.042], [6.028, 3.51, 12.003], [3.331, 7.59, 12.239], [8.625, 1.405, 6.311], [7.308, 8.033, 12.821], [2.862, 2.906, 7.351], [1.826, 6.92, 8.704], [10.411, 3.842, 6.262], [3.401, 7.492, 13.871], [6.499, 3.457, 7.585], [7.624, 4.631, 7.629], [4.256, 3.054, 6.43], [7.015, 5.874, 6.805], [8.949, 10.359, 5.889], [4.865, 2.376, 13.888], [7.37, 8.236, 5.763], [7.391, 2.623, 11.638], [3.783, 0.12, 7.458], [2.641, 4.276, 10.165], [3.461, 9.398, 6.427], [6.511, 7.262, 11.616], [7.291, 8.768, 8.969], [8.755, 1.414, 7.954], [8.183, 8.324, 15.185], [8.411, 7.362, 13.842], [8.406, 5.128, 10.709], [8.599, 3.729, 11.496], [4.39, 6.66, 14.914], [2.096, 7.242, 5.558], [6.136, 8.044, 8.079], [7.091, 1.838, 5.825], [4.535, 8.123, 18.471], [9.135, 4.276, 7.174], [0.604, 6.722, 6.045], [6.324, 7.329, 6.616], [3.176, 3.6, 8.81], [0.307, 2.227, 12.966], [7.621, 1.42, 12.614], [7.162, 2.203, 10.067], [7.843, 4.937, 9.192], [9.776, 2.42, 5.679], [7.115, 8.055, 10.364], [1.65, 8.352, 9.419], [1.421, 3.504, 6.844], [3.222, 7.095, 7.881], [7.192, 5.822, 11.535], [3.409, 7.758, 6.403], [8.639, 8.682, 8.01], [7.2, 7.043, 15.81], [4.869, 7.239, 5.894], [3.266, 8.993, 11.415], [10.0, 7.893, 5.78], [8.78, 8.806, 6.362], [1.579, 0.225, 10.442], [7.026, 10.352, 9.217], [3.807, 4.445, 11.283], [0.29, 6.303, 12.193], [3.81, 6.315, 16.337], [1.46, 3.42, 10.895], [5.224, 0.85, 7.234], [3.758, 9.966, 8.919], [9.917, 7.232, 13.241], [5.183, 4.002, 17.543], [0.204, 5.249, 5.425], [0.657, 6.54, 7.663], [2.611, 9.53, 10.014], [5.748, 2.313, 6.713], [9.389, 0.855, 10.313], [0.882, 2.473, 20.251], [6.297, 0.888, 22.2], [7.882, 0.881, 25.828], [8.875, 4.395, 21.993], [4.891, 6.011, 18.216], [4.752, 2.698, 21.705], [4.888, 6.122, 21.577], [6.031, 7.893, 22.14], [3.296, -0.774, 20.193], [2.632, 4.385, 25.822], [9.973, 6.178, 21.711], [10.323, 0.884, 25.771], [9.113, 5.622, 19.821], [7.884, 4.379, 25.823], [2.625, 7.884, 25.825], [10.277, 6.136, 23.814], [9.028, 6.133, 25.4], [1.376, 4.469, 18.515], [6.441, 7.88, 24.3], [6.722, 1.564, 17.806], [9.029, -0.87, 25.403], [0.922, 4.27, 22.104], [7.554, 2.627, 24.011], [1.789, 6.988, 11.999], [0.93, 8.024, 22.15], [3.775, -0.868, 25.401], [5.027, -0.869, 23.816], [7.556, -0.872, 24.015], [2.218, 0.905, 20.684], [5.028, 6.13, 23.814], [3.775, 6.134, 25.398], [3.778, 2.633, 25.402], [9.964, -0.968, 21.736], [8.949, 7.88, 21.569], [9.788, 8.785, 10.864], [1.192, 4.386, 24.295], [10.663, 5.98, 18.461], [6.238, 4.394, 22.099], [6.442, 4.38, 24.3], [7.555, 6.132, 24.013], [5.027, 2.631, 23.818], [10.279, -0.868, 23.815], [3.729, 0.884, 22.049], [10.324, 4.385, 25.768], [2.146, 4.253, 20.34], [0.127, 2.91, 15.598], [0.886, 0.897, 22.226], [2.305, 6.136, 24.006], [2.306, -0.865, 24.009], [0.772, -0.737, 20.227], [6.44, 0.878, 24.301], [7.579, 4.349, 20.443], [1.189, 7.885, 24.295], [8.475, -0.083, 19.788], [4.798, -0.996, 21.672], [10.319, 7.885, 25.77], [1.192, 0.884, 24.297], [2.63, 0.884, 25.826], [6.12, 5.738, 19.867], [1.05, 6.19, 20.45], [6.25, 2.525, 20.261], [3.697, 4.45, 21.868], [5.066, 7.88, 25.768], [9.028, 2.629, 25.398], [5.072, 0.88, 25.774], [5.074, 4.384, 25.774], [7.877, 7.881, 25.833], [2.306, 2.634, 24.011], [6.032, -0.154, 20.131], [10.08, 2.639, 21.736], [10.278, 2.63, 23.812], [2.005, 8.081, 20.298], [1.137, 8.236, 15.964], [3.717, 9.308, 16.047], [6.711, 3.144, 17.253], [5.768, 7.48, 14.992], [9.527, 6.786, 16.835], [10.657, 1.505, 14.709], [6.671, 6.59, 17.215], [3.611, 7.728, 21.58], [4.694, 5.208, 14.024], [8.585, 2.482, 20.247], [4.883, 7.138, 11.791], [1.35, 7.659, 18.396], [4.196, 0.555, 18.047], [10.652, 5.881, 16.371], [10.456, 10.241, 11.342], [9.221, 0.674, 15.095], [4.672, -0.946, 17.443], [1.475, 0.605, 15.284], [7.027, 3.036, 15.585], [6.671, 0.137, 14.433], [2.644, 3.324, 13.31], [8.746, 0.81, 22.042], [7.921, 4.006, 18.103], [7.418, 0.942, 20.655], [6.292, -0.842, 16.909], [3.39, 2.569, 20.172], [4.49, 3.76, 12.978], [3.585, 5.845, 19.7], [7.844, 6.036, 14.611], [9.813, 5.986, 10.9], [0.569, 4.892, 12.931]]}, "run_times": ["melt and quench of 2 cells with the learned potential PET-MAD, 64 runs (175 atoms): 2,248 to 10,662 s each on 4 vCPUs (AMD EPYC, Intel Xeon).", "r²SCAN relaxation, 127 runs (175 atoms): 218 to 2,602 s each on 16 vCPUs (AMD EPYC, Intel Xeon).", "HSE06 single point, 2 runs (175 atoms): 895 to 1,028 s each on 16 vCPUs (AMD EPYC)."]}